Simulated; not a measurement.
{"stack_from_the_bottom_up": "Rh(111) | 2 atomic planes of Ru(0001) | Rh(111)", "subject": "The electrical resistance and the adhesion of a thin crystalline layer between two conductors, as at the floor of a via in a chip's wiring.", "series": ["Conductors on both sides of 2 atomic planes of Ru(0001) (what changes is the conductor, and with it the match of the lattices)", "Films of Ru(0001) between two crystals of Rh(111) (what changes is the film's thickness)"], "method": {"structure": "Plane-wave PAW r²SCAN in our DFT code, at 0 K, with a smooth cutoff centred on 450 eV and no spin–orbit coupling. The slab has 48 atoms and 25 Å², with vacuum beyond it and a dipole correction. Its crystals share one plane lattice, at which each bulk was relaxed along the normal. Each lead's outer planes keep that bulk's spacing, and the upper ones move as one block. The rest was relaxed with 28 k-points in the plane and 0.2 eV of Gaussian smearing, without spin.", "search": "The learned potentials PET-MAD-XS and PET-MAD proposed forms, in 360 relaxations and short anneals. Those varied each crystal's translation and twin, and the number of each lead's atoms at its face (by whole formula units), which come from or go to its bulk. 2 of 2 independent searches ended within 0.01 J/m² of PET-MAD's lowest. r²SCAN relaxed 6 forms, and the lowest that kept both leads' crystals whole is given. The faces, their terminations and orientation, and the repeat were chosen, and not searched. The interfaces were kept sharp, so mixing and reaction weren't tried.", "resistance": "Landauer transmission at zero bias between two semi-infinite perfect crystals, from plane-wave PAW DFT in our DFT code, in r²SCAN, PBEsol and LAK (the meta-GGA of Lebeda, Aschebrock and Kümmel), all on one structure. The junction's potential comes from a slab of 88 atoms, with about 15 Å or more of each crystal, k-points that span 38 Å or more, a Gaussian smearing of 0.1 eV and no search for lower electronic states. Each crystal's potential comes from a bulk run of its own. The plane waves fade out smoothly around 450 eV in r²SCAN, 360 eV in PBEsol and 570 eV in LAK. The conductance per area, G, is averaged over the electrons' energies at 300 K, with the atoms at rest, and is summed over 202 inequivalent k-points in r²SCAN, on a fixed mesh of 20×20. With G₁ and G₂ the perfect crystals' ballistic conductances, the specific resistance is 1/G − (1/G₁ + 1/G₂)/2, a formula that takes the arriving electrons' directions to be randomised. 1 fΩ m² is 10⁻¹⁵ Ω m².", "adhesion": "The work of adhesion parts two materials. A bare lead is left with a perfect, pure face, for which any atoms come from or go to its bulk, and a film stays on its other side. The stack has the same layers from both ends, so only its upper side was parted. Each half keeps the stack's plane lattice, and was shaken and relaxed by r²SCAN, with no search for reconstructions. The energies are single points with 66 k-points and 0.15 eV of smearing, extrapolated to none, each with a search for lower electronic states, which tries other magnetic orders in r²SCAN only. PBEsol and RPBE use r²SCAN's structures, scaled evenly to their own mean volume of the two leads."}, "checks_and_errors": {"resistance": "This method missed its lab check. On sharp joins of 27 pairs of elemental metals, the main method differed from the resistances measured in cold, mostly sputtered multilayers by a factor of 1.8 on average, with 16 too high, and several off by over threefold. A magnet counted by a quarter of the sum of its two spins' resistances. Without the 4 pairs that mix most in those samples the mean factor was 1.6. Where two pairs' measurements differ by over 75%, it ordered them rightly 83% of the time. Through a layer of h-BN it was many orders of magnitude under the one measurement, whose transferred sheet may not have been in clean contact. We found no usable measurement for a conducting liner, a residue or a compound's join. As a second code, SIESTA with TBtrans repeated 88 of our smaller junctions in PBEsol, on the same structures and by the same formula. Of those, 53 had a liner or residue, and 81 were drawn at random. It gave no result on 2 more. It hadn't finished 2 more. Our DFT code's whole resistance differed from SIESTA's by a median 1.9%, and by at most 17%.", "adhesion": "Works of adhesion missed our lab check, on 12 similar pairs, nearly all with Cu. Clean cells at 0 K differed from the measurements, most of which were made hot, by 99% of their size on average (10 too high).", "our_tests_of_these_stacks": "In 12 stacks, longer leads with refined k-points moved the resistance by under 4%, but by 9% through graphene. In eight, denser k-points moved the work by under 1%. Relaxing 4 Å more of each lead moved the work by up to 3%, and the resistance by up to 4% in six joins and by 5, 9 and 21% through three crystalline films. In 11 such stacks drawn at random, a search of twice the effort from another seed found a form over 0.01 J/m² lower once, by 0.08 J/m². The match matters more: Mo(001) | TiN(001) | Mo(001) had about three times the resistance and twice the adhesion with Mo[100] along TiN[110], atom for atom, as with their cube axes aligned, at 8:9 cells.", "limits": "The film has no vacancies or grain boundaries, and its atoms are at rest, so it lacks a real film's own resistivity, and its resistance needn't rise with its thickness. A real liner is often amorphous, off its formula or oxidised. A small repeat has no widely spaced misfit dislocations, and fixes the crystals' orientation and strain."}, "layers_in_r²SCAN": {"lower Rh": {"crystal": "fcc", "surface_cells": 4, "principal_strains_in_the_plane_percent": [0.2, 0.2], "strain_along_the_normal_percent": -0.1}, "Ru": {"crystal": "hcp", "surface_cells": 4, "principal_strains_in_the_plane_percent": [-0.4, -0.4], "height_from_its_lowest_atom_to_its_highest_A": 2.07, "mean_and_largest_distance_of_an_atom_from_its_crystal's_site_A": [0.03, 0.03], "least_angle_between_its_closest_rows_and_those_of_the_crystal_below_deg": 0}, "upper Rh": {"crystal": "fcc", "surface_cells": 4, "principal_strains_in_the_plane_percent": [0.2, 0.2], "strain_along_the_normal_percent": -0.1, "least_angle_between_its_closest_rows_and_those_of_the_crystal_below_deg": 0, "orientation": "the lower lead's"}, "atoms_added_to_the_lower_and_the_upper_lead's_perfect_face": [0, 0]}, "resistance": {"by_method": {"r²SCAN": {"specific_resistance_fOhm_m2": 0.335, "conductance_per_fOhm_m2": 1.269, "perfect_crystal's_ballistic_conductance_per_fOhm_m2": 2.21, "percent_of_channels_reflected": 42.6, "change_in_the_resistance_on_every_other_k_point_percent": -3.5}, "PBEsol": {"specific_resistance_fOhm_m2": 0.344, "conductance_per_fOhm_m2": 1.253, "perfect_crystal's_ballistic_conductance_per_fOhm_m2": 2.2, "percent_of_channels_reflected": 43.2, "change_in_the_resistance_on_every_other_k_point_percent": -2.3}, "LAK": {"specific_resistance_fOhm_m2": 0.327, "conductance_per_fOhm_m2": 1.287, "perfect_crystal's_ballistic_conductance_per_fOhm_m2": 2.22, "percent_of_channels_reflected": 42.1, "change_in_the_resistance_on_every_other_k_point_percent": -1.9}}, "range_across_methods_as_percent_of_their_mean": 5.2, "what_it_adds_to_a_via_of_10_by_10_nm_in_r²SCAN_ohm": 3.35}, "adhesion": {"Ru | upper Rh": {"work_of_adhesion_J_m2": {"r²SCAN": 5.13, "PBEsol": 5.54, "RPBE": 4.29}, "work_functions_of_the_parted_faces_in_r²SCAN_eV": {"lower half": 5.01, "upper half": 5.13}}}, "other_low_forms": [{"upper_lead's_orientation": "turned by 180° about the normal from the given form's", "r²SCAN_energy_over_the_given_form_J_m2": 0.009, "r²SCAN_specific_resistance_fOhm_m2": 0.321}], "with_copper_for_comparison": {"Cu(111) | 2 atomic planes of Ru(0001) | Cu(111)": {"specific_resistance_fOhm_m2": {"r²SCAN": 0.474, "PBEsol": 0.491, "LAK": 0.463}, "work_of_adhesion_J_m2": {"r²SCAN": 3.32, "PBEsol": 3.57, "RPBE": 2.56}}}, "bonds_and_charges_in_r²SCAN": {"lower Rh | Ru": {"spacing_of_the_two_first_layers_A": 2.16, "their_ranges_of_heights_A": [0.0, 0.0], "pairs_of_the_two_materials": {"Rh-Ru": {"shortest_A": 2.66, "within_3.44_A": {"per_nm2": 47.8, "mean_A": 2.66}}}, "atoms_at_the_interface": {"lower Rh": {"Rh": {"atoms": 4, "mean_bader_charge_e": -0.08, "mean_hirshfeld_moment_muB": 0.0}}, "Ru": {"Ru": {"atoms": 4, "mean_bader_charge_e": 0.08, "mean_hirshfeld_moment_muB": 0.01}}}}, "Ru | upper Rh": {"spacing_of_the_two_first_layers_A": 2.16, "their_ranges_of_heights_A": [0.0, 0.0], "pairs_of_the_two_materials": {"Ru-Rh": {"shortest_A": 2.66, "within_3.44_A": {"per_nm2": 47.8, "mean_A": 2.66}}}, "atoms_at_the_interface": {"Ru": {"Ru": {"atoms": 4, "mean_bader_charge_e": 0.08, "mean_hirshfeld_moment_muB": -0.01}}, "upper Rh": {"Rh": {"atoms": 4, "mean_bader_charge_e": -0.07, "mean_hirshfeld_moment_muB": 0.0}}}}, "the leads' deeper relaxed planes": {"lower Rh": {"Rh": {"atoms": 8, "mean_bader_charge_e": 0.0, "mean_hirshfeld_moment_muB": -0.07}}, "upper Rh": {"Rh": {"atoms": 8, "mean_bader_charge_e": 0.0, "mean_hirshfeld_moment_muB": 0.07}}}, "net_bader_charge_e_per_nm2": {"lower Rh": -1.3, "Ru": 2.7, "upper Rh": -1.3}}, "notes": ["r²SCAN found moments of up to 0.4 μB in the stack, 0.4 μB in the lower half and 0.4 μB in the upper half, counting the slab's far faces. The other methods' single points lost them, so those moments may be an artefact of r²SCAN."], "structure": {"about": "The relaxed slab. Its first 8 atoms and its next 8 are perfect crystal, which the lower and the upper lead continue.", "cell_A": [[5.3861, 0.0, 0.0], [-2.693, 4.6645, 0.0], [0.0, 0.0, 38.0]], "atoms_A": [["Rh", 0.0, 3.11, 8.692], ["Rh", 1.347, 0.777, 8.692], ["Rh", 2.693, 3.11, 8.692], ["Rh", 4.04, 0.777, 8.692], ["Rh", -1.347, 3.887, 6.5], ["Rh", 0.0, 1.555, 6.5], ["Rh", 1.347, 3.887, 6.5], ["Rh", 2.693, 1.555, 6.5], ["Rh", 0.001, 1.554, 28.253], ["Rh", -1.346, 3.886, 28.253], ["Rh", 2.694, 1.554, 28.253], ["Rh", 1.347, 3.886, 28.253], ["Rh", 1.347, 0.777, 30.445], ["Rh", 0.001, 3.109, 30.445], ["Rh", 4.041, 0.777, 30.445], ["Rh", 2.694, 3.109, 30.445], ["Rh", 4.043, 0.78, 15.277], ["Rh", 2.696, 3.113, 15.277], ["Rh", 1.35, 0.78, 15.277], ["Rh", 0.004, 3.113, 15.277], ["Rh", 2.695, 1.556, 13.059], ["Rh", 1.349, 3.889, 13.059], ["Rh", 0.002, 1.556, 13.059], ["Rh", -1.344, 3.889, 13.059], ["Rh", 1.349, 2.333, 10.858], ["Rh", 2.695, 0.001, 10.858], ["Rh", -1.344, 2.333, 10.858], ["Rh", 0.002, 0.001, 10.858], ["Ru", 0.006, 1.557, 17.437], ["Ru", 2.699, 1.557, 17.437], ["Ru", 1.352, 3.889, 17.437], ["Ru", -1.341, 3.889, 17.437], ["Ru", 4.046, 0.778, 19.508], ["Ru", 1.353, 0.778, 19.508], ["Ru", 0.006, 3.11, 19.508], ["Ru", 2.699, 3.11, 19.508], ["Rh", 1.353, 3.886, 21.668], ["Rh", 2.699, 1.554, 21.668], ["Rh", -1.34, 3.886, 21.668], ["Rh", 0.006, 1.554, 21.668], ["Rh", 2.697, 3.109, 23.887], ["Rh", 4.043, 0.777, 23.887], ["Rh", 0.004, 3.109, 23.887], ["Rh", 1.35, 0.777, 23.887], ["Rh", -1.346, 2.331, 26.087], ["Rh", 0.001, -0.001, 26.087], ["Rh", 1.348, 2.331, 26.087], ["Rh", 2.694, -0.001, 26.087]]}, "run_times": ["r²SCAN relaxation of a bulk crystal, in our DFT code, 2 runs (1 to 2 atoms): 4 to 7 s each on 8 vCPUs (AMD EPYC).", "r²SCAN relaxation of the bulk crystals on their common plane lattice, in our DFT code (1 atoms): 14 s on 16 vCPUs (AMD EPYC).", "search for the stack's forms with the learned potentials PET-MAD-XS and PET-MAD, 2 runs (48 atoms): 166 to 194 s each on 16 vCPUs (AMD EPYC).", "r²SCAN relaxation of the stack, in our DFT code, 6 runs (48 atoms): 139 to 260 s each on 16 vCPUs (AMD EPYC, Intel Xeon).", "r²SCAN single point, in our DFT code, 4 runs (20 to 48 atoms): 587 to 3,160 s each on 16 vCPUs (AMD EPYC, Intel Xeon).", "r²SCAN relaxation of one of the parted halves, in our DFT code, 2 runs (20 to 28 atoms): 27 to 32 s each on 16 vCPUs (AMD EPYC, Intel Xeon).", "PBEsol relaxation of a bulk crystal, in our DFT code (1 atoms): 9 s on 8 vCPUs (AMD EPYC).", "PBEsol single point, in our DFT code, 3 runs (20 to 48 atoms): 94 to 323 s each on 16 vCPUs (AMD EPYC, Intel Xeon).", "RPBE relaxation of a bulk crystal, in our DFT code (1 atoms): 6 s on 8 vCPUs (AMD EPYC).", "RPBE single point, in our DFT code, 3 runs (20 to 48 atoms): 232 to 641 s each on 16 vCPUs (Intel Xeon).", "r²SCAN transmission in our DFT code, 2 runs (88 atoms): 39 to 51 s each on one H100.", "PBEsol transmission in our DFT code (88 atoms): 35 s on one H100.", "LAK transmission in our DFT code (88 atoms): 49 s on one H100."]}